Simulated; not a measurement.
{"material": "amorphous Si₃N₄", "defect": "Ag in place of Si", "method": "These results are calculated by density functional theory, in the hybrid HSE06 unless a key names another functional. The film is modelled by 6 periodic cells, with no surface, which were chosen from 32 for a low energy, a wide gap and few dangling bonds. First learned NEP potentials quenched them from the melt at about 20 K/ps and a chosen density, with springs against gas molecules, and the learned PET-MAD-S 1.6 annealed those. r²SCAN then aged each by keeping whichever of over 100 local disturbances lowered it, and r²SCAN+rVV10 relaxed it to zero stress. Plain r²SCAN then relaxed its atoms once more. Each site is a random Si atom of a cell. The film only relaxes about the defect, and isn't melted or annealed with it, so an impurity that was there during growth may be bonded otherwise. Our plane-wave PAW DFT code relaxed each charge at fixed volume and spin, first in r²SCAN (500 eV) from distorted starts and from the neighbouring charges' structures, and then in HSE06 (450 eV) from the best of those, at Γ. Spin–orbit coupling and zero-point motion are left out. Charged cells have Kumagai and Oba's correction, and vertical levels that of Gake et al., both in our own code, with the film's dielectric constants from perturbation theory in r²SCAN, at Γ in one to three of its cells.", "known_error": "In our tests, mostly on vacancies, H and main-group guests in oxides and nitrides, a site's thermodynamic level in HSE06 moved by 0.05 eV in VASP at the same structures (root mean square), by 0.2 in a cell four times as large, and by 0.2 with 60% more starts, which moved a mean of six sites by 0.1. Most hardly moved, and a few by 1 eV or more. Those starts moved HSE06's vertical levels by 0.4 eV, and formation energies in both HSE06 and r²SCAN by 0.2, apart from two sites in Si₃N₄. Where we compared them, HSE06's gaps of such cells lay from about 1.5 eV under measured ones (SiO₂ and AlN) to about 1 over (Nb₂O₅), so whether a level near an edge is in a real film's gap isn't settled.", "check_against_measurements": "We found no measured level of an identified defect in an amorphous nitride. In HSE06, eleven vertical levels in amorphous oxides were 0.9 eV from measured absorption, photoemission and detrapping energies (root mean square), which misses our bar of 0.6, though an absorption also has the attraction that these leave out. The error in a change was 1.2 eV, against 2.1 for predicting none. HSE06's thermodynamic levels in two silicate glasses failed against redox potentials in melts: under 80% of pairs were in order, and changes were worse than predicting none. A melt compensates each charge and these cells don't, and the errors follow the defect's charge, by about 1 eV for each unit.", "definitions": "A level is the Fermi level at which two relaxed charges are equal in energy, whatever barrier lies between them. A vertical level keeps the atoms of its first charge, and has no attraction between electron and hole. Each method's edges are its own highest filled and lowest empty levels of the same cell with nothing added. They can be tail states, and they and the film's own traps can lie on the miscoordinated atoms that a fast quench leaves. U is the level at which a charge gains an electron less that at which it loses one. It is given only at sites where every carrier is on or beside the defect, and the spin on the Ag changes in both steps with no bond between anions made or broken, so its mean needn't be the difference of the mean levels. A carrier counts as spread if under about half of it lies in a sphere of 15 atoms' volume. So small a cell can't hold a shallow, hydrogen-like state. A state with no unpaired electron is spin-restricted. Each method has its own state of each charge, which is the lowest that it found, except that one with a spread carrier has to be 0.7 eV lower to count, and one with a carrier trapped elsewhere 0.5 eV. Charges that weren't tried can be lower, as the film itself can trap further carriers. A bond is any contact within 0.45 Å of the covalent radii's sum that no third atom bridges at over 80°. Formation energies have the Fermi level at the method's own valence edge, and exchange atoms with fcc Ag and Si. They leave out what the glass itself gained, where undoing the defect shows a gain. If the Ag held all the change, its formal valence would be the charge plus 4. An atom's spin or share is that in its Voronoi cell.", "charges_tried": ["0", "−1", "−2", "−3"], "site": "5 of 6", "place_angstrom": [6.0, 5.54, 7.22], "bonds_of_the_Si_that_was_there_in_r2scan": "N at 1.71, N at 1.71, N at 1.74, N at 1.76 Å", "the_host_cells_atoms_by_number_of_bonds_in_r2scan": {"N": {"3": 62, "4": 2}, "Si": {"4": 46, "5": 2}}, "structure_before_relaxing_made_from_the_r2scan_host": {"lattice_angstrom": [[10.525, -0.231, 0.111], [-0.231, 10.888, -0.115], [0.111, -0.115, 10.634]], "positions_angstrom": {"N1": [6.14, 2.13, 5.63], "N2": [4.15, 8.65, 9.41], "N3": [0.0, 9.87, 6.11], "N4": [9.1, 1.1, 1.69], "N5": [2.66, 4.14, 2.03], "N6": [0.7, 3.73, 5.88], "N7": [0.6, 5.98, 2.21], "N8": [2.1, 9.37, 7.78], "N9": [10.3, 8.04, 4.06], "N10": [5.44, 8.87, 4.57], "N11": [0.12, 5.37, 7.87], "N12": [2.52, 6.54, 8.42], "N13": [10.25, 6.74, 10.46], "N14": [2.95, 8.1, 3.12], "N15": [2.86, 10.4, 5.28], "N16": [4.92, 2.4, 8.09], "N17": [0.61, 7.28, 6.35], "N18": [9.26, -0.08, 9.71], "N19": [9.66, 2.34, 9.97], "N20": [4.09, 3.38, 10.2], "N21": [3.01, 10.22, 1.38], "N22": [3.93, 6.18, 0.25], "N23": [1.98, 7.76, 0.43], "N24": [7.97, 9.68, 3.12], "N25": [8.22, 8.2, 5.68], "N26": [0.35, 0.19, 3.72], "N27": [6.12, 10.61, 1.55], "N28": [1.26, 1.12, 6.49], "N29": [5.15, 4.62, 6.05], "N30": [10.47, 2.83, 3.38], "N31": [7.03, 5.16, 3.85], "N32": [1.1, 1.26, 0.99], "N33": [8.49, 5.02, 9.68], "N34": [3.44, 2.35, 5.84], "N35": [2.41, 1.85, 3.49], "N36": [1.78, 5.57, 4.56], "N37": [8.13, 8.81, 0.47], "N38": [6.83, 9.54, 8.66], "N39": [6.42, 5.4, 0.99], "N40": [5.69, 7.95, 1.97], "N41": [5.95, 7.3, 7.39], "N42": [8.55, 3.98, 1.61], "N43": [3.24, 7.78, 5.89], "N44": [8.38, 3.35, 5.62], "N45": [6.32, 7.19, 10.03], "N46": [8.67, 6.76, 2.26], "N47": [4.72, 10.14, 7.23], "N48": [7.15, 2.58, 10.06], "N49": [4.84, 0.74, 3.73], "N50": [4.03, 1.66, 1.36], "N51": [7.44, 1.88, 3.26], "N52": [3.21, 0.65, 9.47], "N53": [7.64, 5.71, 6.67], "N54": [7.04, 10.66, 5.75], "N55": [5.97, 4.81, 8.76], "N56": [2.23, 3.36, 8.13], "N57": [9.67, 5.49, 4.77], "N58": [7.55, 1.21, 7.78], "N59": [4.93, 3.42, 3.47], "N60": [4.44, 6.27, 3.86], "N61": [1.66, 4.91, 10.36], "N62": [8.75, 7.65, 8.43], "N63": [0.15, 9.09, 1.59], "N64": [9.34, 1.27, 5.51], "Si65": [1.6, 10.38, 6.49], "Si66": [8.34, 9.19, 9.41], "Si67": [9.95, 9.41, 3.14], "Si68": [3.11, 4.68, 0.42], "Si69": [2.07, 8.8, 1.75], "Si70": [3.39, 1.04, 4.69], "Si71": [2.76, 0.76, 0.57], "Si72": [5.68, 3.25, 9.38], "Si73": [6.94, 5.61, 9.91], "Si74": [6.44, 10.62, 7.35], "Si75": [1.4, 4.75, 3.05], "Si76": [4.68, 0.23, 2.08], "Si77": [8.56, 3.54, 10.53], "Si78": [7.62, 5.35, 2.2], "Si79": [7.73, 0.42, 2.46], "Si80": [8.31, 1.43, 9.26], "Si81": [0.03, 0.45, 5.46], "Si82": [3.52, 10.02, 8.53], "Si83": [10.05, 1.04, 0.24], "Si84": [0.92, 6.4, 0.55], "Si85": [4.72, 7.88, 3.34], "Si86": [3.43, 2.38, 8.95], "Si87": [5.4, 6.75, 0.8], "Si88": [5.9, 2.08, 3.99], "Si89": [7.67, 7.37, 7.05], "Si90": [4.92, 2.91, 6.47], "Si91": [7.75, 1.63, 6.09], "Si92": [7.14, 9.31, 4.81], "Si93": [3.21, 7.25, 9.87], "Si94": [9.61, 6.15, 8.97], "Si95": [9.91, 2.84, 5.18], "Si96": [3.59, 2.8, 2.58], "Si97": [9.41, 7.81, 1.01], "Si98": [4.15, 9.3, 5.74], "Si99": [8.1, 4.95, 5.23], "Si100": [0.47, 5.53, 5.91], "Si101": [5.34, 4.91, 4.3], "Si102": [8.87, 2.61, 2.54], "Si103": [2.08, 7.7, 7.17], "Si104": [0.91, 1.52, 2.78], "Si105": [9.96, 6.51, 3.39], "Si106": [2.89, 6.87, 4.43], "Si107": [6.92, 9.07, 1.65], "Si108": [1.61, 4.97, 8.63], "Si109": [10.02, 8.13, 5.72], "Si110": [5.72, 8.21, 8.82], "Si111": [1.89, 2.71, 6.55], "Ag112": [6.0, 5.54, 7.22]}}, "gap_in_hse06_ev": 4.1, "gap_in_r2scan_ev": 3.12, "levels": [{"charges": "0/−1", "above_valence_edge_in_hse06_ev": 1.2, "below_conduction_edge_in_hse06_ev": 2.9, "above_valence_edge_in_r2scan_ev": 0.63, "notes_on_hse06": ["Here the spin changes on the atoms beside the Ag, and hardly on the Ag itself."]}, {"charges": "−1/−2", "above_valence_edge_in_hse06_ev": 1.9, "below_conduction_edge_in_hse06_ev": 2.21, "above_valence_edge_in_r2scan_ev": 1.38}, {"charges": "−2/−3", "above_valence_edge_in_hse06_ev": 2.18, "below_conduction_edge_in_hse06_ev": 1.93, "above_valence_edge_in_r2scan_ev": 1.76}], "vertical_levels": [{"from_charge": "0", "to_charge": "−1", "above_valence_edge_in_hse06_ev": 2.11, "below_conduction_edge_in_hse06_ev": 2.0}, {"from_charge": "−1", "to_charge": "0", "above_valence_edge_in_hse06_ev": 0.41, "below_conduction_edge_in_hse06_ev": 3.7}, {"from_charge": "−1", "to_charge": "−2", "above_valence_edge_in_hse06_ev": 2.68, "below_conduction_edge_in_hse06_ev": 1.43}, {"from_charge": "−2", "to_charge": "−3", "above_valence_edge_in_hse06_ev": 2.78, "below_conduction_edge_in_hse06_ev": 1.33}, {"from_charge": "−3", "to_charge": "−2", "above_valence_edge_in_hse06_ev": 1.67, "below_conduction_edge_in_hse06_ev": 2.44}], "u_by_charge_in_hse06_ev": {"−2": 0.28}, "states_in_hse06": [{"charge": "0", "unpaired_electrons": 1, "carriers": "on or beside the defect", "lowest_of_the_charges_tried_at_fermi_levels": "below 1.20 eV", "formation_energy_in_r2scan_ev": 8.46, "bonds_of_the_added_Ag": "N at 1.96, N at 1.97, N at 2.09, N at 2.57 Å", "atoms_with_most_spin": [{"atom": "N55", "spin": 0.78, "from_the_added_atom_angstrom": 2.6, "bonds": "Si at 1.69, Si at 1.70 Å"}], "other_minima": [{"uncorrected_energy_over_this_in_hse06_ev": 0.39, "unpaired_electrons": 1, "carriers": "some trapped elsewhere in the film"}, {"uncorrected_energy_over_this_in_hse06_ev": 0.6, "unpaired_electrons": 3, "carriers": "some away from the defect"}, {"uncorrected_energy_over_this_in_hse06_ev": 0.6, "unpaired_electrons": 3, "carriers": "some trapped elsewhere in the film"}], "unpaired_electrons_tried_in_either_method": [1, 3], "starts": {"HSE06": 6, "r²SCAN": 18}, "largest_force_ev_per_angstrom": 0.033, "relaxed_positions_of_atoms_that_moved_over_0.15_angstrom": {"N29": [4.88, 4.49, 5.81], "N38": [6.82, 9.72, 8.85], "N41": [6.05, 7.89, 7.32], "N43": [3.38, 7.66, 5.94], "N53": [7.39, 5.82, 6.66], "N59": [4.96, 3.36, 3.33], "Si110": [5.74, 8.37, 8.91], "Ag112": [5.33, 6.17, 6.71]}}, {"charge": "−1", "unpaired_electrons": 0, "carriers": "on or beside the defect", "lowest_of_the_charges_tried_at_fermi_levels": "above 1.20 eV and below 1.90 eV", "formation_energy_in_r2scan_ev": 9.09, "correction_included_in_hse06_ev": 0.07, "bonds_of_the_added_Ag": "N at 1.95, N at 1.97, N at 2.13, N at 2.38 Å", "other_minima": [{"uncorrected_energy_over_this_in_hse06_ev": 0.34, "unpaired_electrons": 2}], "unpaired_electrons_tried_in_either_method": [0, 2], "starts": {"HSE06": 2, "r²SCAN": 17}, "largest_force_ev_per_angstrom": 0.016, "relaxed_positions_of_atoms_that_moved_over_0.15_angstrom": {"N29": [4.9, 4.46, 5.82], "N38": [6.82, 9.72, 8.85], "N41": [6.06, 7.83, 7.35], "N53": [7.49, 5.83, 6.62], "Si110": [5.76, 8.35, 8.92], "Ag112": [5.38, 6.06, 6.84]}}, {"charge": "−2", "unpaired_electrons": 1, "carriers": "on or beside the defect", "lowest_of_the_charges_tried_at_fermi_levels": "above 1.90 eV and below 2.18 eV", "formation_energy_in_r2scan_ev": 10.47, "correction_included_in_hse06_ev": 0.45, "bonds_of_the_added_Ag": "N at 2.11, N at 2.21, N at 2.27, N at 2.41 Å", "atoms_with_most_spin": [{"atom": "N55", "spin": 0.41, "from_the_added_atom_angstrom": 2.2, "bonds": "Si at 1.66, Si at 1.67, Ag at 2.21 Å"}, {"atom": "Ag112", "spin": 0.26}], "unpaired_electrons_tried_in_either_method": [1], "starts": {"HSE06": 1, "r²SCAN": 13}, "largest_force_ev_per_angstrom": 0.014, "relaxed_positions_of_atoms_that_moved_over_0.15_angstrom": {"N38": [6.76, 9.74, 8.88], "N41": [6.01, 7.72, 7.28], "N53": [8.23, 5.85, 7.0], "N62": [8.72, 7.83, 8.45], "Si94": [9.37, 6.07, 8.59], "Si99": [8.14, 5.04, 5.47], "Ag112": [4.67, 5.89, 7.48]}}, {"charge": "−3", "unpaired_electrons": 0, "carriers": "on or beside the defect", "lowest_of_the_charges_tried_at_fermi_levels": "above 2.18 eV", "formation_energy_in_r2scan_ev": 12.23, "correction_included_in_hse06_ev": 1.28, "bonds_of_the_added_Ag": "N at 2.16, N at 2.25, N at 2.33, N at 2.38 Å", "unpaired_electrons_tried_in_either_method": [0, 2], "starts": {"HSE06": 1, "r²SCAN": 14}, "largest_force_ev_per_angstrom": 0.015, "relaxed_positions_of_atoms_that_moved_over_0.15_angstrom": {"N29": [5.19, 4.52, 5.95], "N38": [6.76, 9.73, 8.89], "N41": [6.01, 7.74, 7.25], "N53": [8.22, 5.85, 7.0], "N62": [8.72, 7.83, 8.45], "Si94": [9.36, 6.06, 8.6], "Si99": [8.12, 5.03, 5.47], "Ag112": [4.59, 5.91, 7.49]}}]}